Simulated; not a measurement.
{"formula": "Bi6WO12", "space_group": "R-3", "property": "phonon spectrum", "method": {"name": "harmonic phonons by finite displacements in r²SCAN+rVV10", "program": "The DFT code for the forces and phonopy 4.13 for the interpolation, with our own scripts for the force constants and sums", "known_error": "In our tests of r²SCAN on insulators without moments, the highest optical frequency at Γ, without any longitudinal shift, was typically 1.3% from the measured one (91 crystals) and the entropy at 298 K 1.2% (62), with nine in ten within about 6 and 4%, but one soft polar mode was 30% too low."}, "notes": ["The force constants are from frozen waves at 4 distinct wavevectors, on a superlattice that is at least 13 Å across.", "The LO–TO splitting is from Born charges and ε∞ found by perturbation theory with r²SCAN.", "The sums over the modes are given whether or not the crystal survives to each temperature, and leave out anharmonicity and thermal expansion.", "An instability between the calculated wavevectors could be missed, as could a weak one to a uniform strain.", "The Debye temperature is that of a Debye spectrum with the same mean frequency, and can lie far from the usual one, which rests on the sound waves.", "The dispersion's lines are in the reciprocal axes of the conventional cell, and run from Γ up to the wave that doubles the primitive cell. A point with * is interpolated, which is least sure for the lowest branches, and can make a real mode imaginary. At ζ = 0 the longitudinal modes have their shift for that direction.", "Wavevectors q are in the reciprocal axes of the conventional cell. After ≡ comes the shortest equivalent one.", "The vibrations are calculated without spin–orbit coupling, which can shift them with such heavy atoms.", "The remaining notes are on the crystal's structure and ground state.", "Without spin–orbit coupling, a wide gap in r²SCAN+rVV10 of an oxide of Bi is typically within about 10% of the measured edge of absorption.", "With spin–orbit coupling a gap in r²SCAN+rVV10 is usually too narrow, so it needn't be nearer the real one than the gap without."], "values": {"has_imaginary_modes": false, "highest_frequency_cm-1": 818, "optical_frequencies_at_gamma_cm-1": [68, 68, 70, 72, 72, 80, 96, 97, 97, 98, 98, 114, 129, 129, 142, 142, 142, 146, 162, 184, 198, 202, 202, 226, 226, 230, 230, 255, 255, 261, 274, 274, 277, 277, 307, 307, 309, 348, 376, 376, 393, 402, 480, 486, 503, 503, 532, 534, 534, 575, 575, 615, 615, 814], "frequencies_at_zone_boundary_cm-1": {"q = (0, 1/2, 1) ≡ (1/2, 1/2, 0)": [36, 54, 56, 58, 63, 65, 69, 70, 77, 82, 87, 98, 107, 111, 119, 123, 126, 131, 136, 140, 150, 162, 182, 190, 196, 202, 211, 219, 237, 251, 256, 259, 268, 282, 288, 294, 300, 302, 308, 327, 339, 379, 383, 399, 432, 455, 497, 509, 513, 528, 530, 539, 586, 604, 629, 678, 818], "q = (1/2, 0, 1/2)": [38, 43, 48, 53, 53, 56, 65, 69, 80, 87, 91, 93, 104, 105, 111, 125, 129, 140, 145, 150, 154, 166, 176, 182, 185, 192, 198, 223, 237, 238, 242, 275, 280, 281, 285, 292, 302, 321, 333, 342, 342, 376, 388, 393, 428, 468, 495, 511, 517, 523, 525, 554, 580, 607, 644, 656, 817], "q = (0, 0, 3/2) ≡ (0, 1, 1/2)": [52, 52, 60, 63, 63, 65, 65, 76, 79, 84, 89, 89, 98, 98, 109, 109, 140, 149, 149, 157, 161, 176, 176, 179, 183, 183, 202, 220, 220, 237, 276, 276, 281, 287, 287, 289, 289, 295, 333, 333, 338, 379, 379, 392, 440, 444, 506, 506, 510, 524, 534, 534, 625, 625, 637, 637, 817]}, "dispersion_cm-1": {"(ζ, 0, 0)": {"ζ = 0": [0, 0, 0, 68, 69, 70, 72, 72, 80, 96, 97, 98, 98, 114, 118, 129, 135, 142, 142, 143, 146, 162, 184, 198, 202, 202, 226, 226, 230, 243, 255, 260, 261, 274, 277, 277, 305, 307, 309, 348, 376, 376, 393, 402, 406, 480, 486, 503, 505, 532, 534, 534, 575, 615, 615, 689, 814], "ζ = 3/4*": [40, 51, 56, 58, 62, 66, 68, 71, 78, 82, 88, 106, 108, 109, 115, 118, 128, 138, 142, 142, 148, 163, 188, 191, 191, 204, 206, 207, 245, 245, 254, 260, 268, 273, 287, 299, 301, 309, 312, 322, 350, 375, 378, 398, 428, 450, 503, 505, 516, 525, 534, 539, 590, 606, 634, 670, 818], "ζ = 3/2": [36, 54, 56, 58, 63, 65, 69, 70, 77, 82, 87, 98, 107, 111, 119, 123, 126, 131, 136, 140, 150, 162, 182, 190, 196, 202, 211, 219, 237, 251, 256, 259, 268, 282, 288, 294, 300, 302, 308, 327, 339, 379, 383, 399, 432, 455, 497, 509, 513, 528, 530, 539, 586, 604, 629, 678, 818]}, "(ζ, ζ, 0)": {"ζ = 0": [0, 0, 0, 68, 69, 70, 72, 72, 80, 96, 97, 98, 98, 114, 118, 129, 135, 142, 142, 143, 146, 162, 184, 198, 202, 202, 226, 226, 230, 243, 255, 260, 261, 274, 277, 277, 305, 307, 309, 348, 376, 376, 393, 402, 406, 480, 486, 503, 505, 532, 534, 534, 575, 615, 615, 689, 814], "ζ = 1/3*": [29, 43, 50, 60, 64, 65, 71, 74, 79, 85, 88, 101, 107, 111, 117, 121, 126, 132, 137, 144, 153, 158, 186, 188, 200, 207, 209, 218, 241, 251, 252, 257, 275, 279, 285, 287, 296, 306, 307, 324, 352, 372, 383, 401, 430, 462, 496, 508, 510, 519, 533, 543, 582, 608, 627, 682, 818], "ζ = 1/2": [36, 54, 56, 58, 63, 65, 69, 70, 77, 82, 87, 98, 107, 111, 119, 123, 126, 131, 136, 140, 150, 162, 182, 190, 196, 202, 211, 219, 237, 251, 256, 259, 268, 282, 288, 294, 300, 302, 308, 327, 339, 379, 383, 399, 432, 455, 497, 509, 513, 528, 530, 539, 586, 604, 629, 678, 818]}, "(0, 0, ζ)": {"ζ = 0": [0, 0, 0, 68, 68, 70, 72, 72, 80, 96, 97, 97, 98, 98, 129, 129, 140, 142, 142, 146, 162, 183, 186, 202, 202, 226, 226, 227, 230, 230, 255, 255, 274, 274, 277, 277, 307, 307, 309, 348, 376, 376, 380, 402, 407, 486, 487, 503, 503, 534, 534, 575, 575, 615, 615, 682, 814], "ζ = 3/4*": [49, 49, 50, 58, 58, 63, 63, 64, 85, 85, 87, 106, 109, 109, 121, 121, 129, 140, 140, 147, 158, 175, 182, 182, 197, 198, 199, 199, 231, 231, 262, 262, 280, 280, 296, 296, 300, 314, 319, 319, 356, 379, 379, 392, 420, 452, 508, 508, 515, 530, 530, 573, 586, 586, 646, 646, 818], "ζ = 3/2": [52, 52, 60, 63, 63, 65, 65, 76, 79, 84, 89, 89, 98, 98, 109, 109, 140, 149, 149, 157, 161, 176, 176, 179, 183, 183, 202, 220, 220, 237, 276, 276, 281, 287, 287, 289, 289, 295, 333, 333, 338, 379, 379, 392, 440, 444, 506, 506, 510, 524, 534, 534, 625, 625, 637, 637, 817]}}, "density_of_states": {"bin_width_cm-1": 50, "percent_of_modes": [3, 18, 13, 11, 7, 12, 7, 6, 2, 2, 9, 2, 4, 2, 0, 0, 2]}, "mean_frequency_cm-1": 273, "mean_frequency_by_element_cm-1": {"Bi": 108, "W": 181, "O": 362}, "debye_temperature_of_the_mean_frequency_K": 523, "widest_gap_cm-1": 125, "branch_groups": [{"branches": 56, "range_cm-1": [0, 689], "kinetic_energy_percent": {"O": 63, "Bi": 32}}, {"branches": 1, "range_cm-1": [814, 818], "kinetic_energy_percent": {"O": 100}}], "zero_point_energy_meV_per_atom": 50.7, "vibrational_free_energy_meV_per_atom": {"50 K": 50, "100 K": 47, "200 K": 32, "298 K": 8, "600 K": -105, "1000 K": -311}, "vibrational_entropy_J_per_K_mol_atoms": {"50 K": 3.4, "100 K": 9.3, "200 K": 19.5, "298 K": 27.3, "600 K": 43.0, "1000 K": 55.4}, "isochoric_heat_capacity_J_per_K_mol_atoms": {"50 K": 5.8, "100 K": 11.5, "200 K": 17.9, "298 K": 20.9, "600 K": 23.7, "1000 K": 24.5}, "isochoric_specific_heat_at_298_K_J_per_g_K": 0.244, "mean_on_site_force_constant_N_per_m": {"Bi": 207, "W": 500, "O": 152}, "rms_displacement_along_one_axis_at_298_K_Å": {"Bi": 0.083, "W": 0.072, "O": 0.109}, "rms_displacement_along_one_axis_at_0_K_Å": {"Bi": 0.031, "W": 0.028, "O": 0.063}, "rms_displacement_by_axis_at_298_K_Å": {"Bi": {"c": 0.085, "perpendicular to c": 0.083}, "W": {"c": 0.063, "perpendicular to c": 0.077}, "O": {"c": 0.101, "perpendicular to c": 0.113}}}, "structure": {"cell": {"a": 10.357, "c": 9.315}, "sites": [["Bi", "18f", 0.0474, 0.2407, 0.6582], ["W", "3a", 0, 0, 0], ["O", "18f", 0.0423, 0.1704, 0.8835], ["O", "18f", 0.0398, 0.2012, 0.3869]], "relaxed_in": "r²SCAN+rVV10", "starting_structure": "a calculated one from the Alexandria database"}, "ground_state": {"method": "r²SCAN+rVV10", "program": "dft", "energy_above_hull_meV_per_atom": 16, "magnetic_order": "none"}, "notes_on_the_results": {"notes": ["The optical frequencies at Γ are without the shift of the longitudinal modes, which takes none above the highest.", "The zone's boundary is listed only where a wave doubles the cell. The softest mode there has 75% of its kinetic energy on Bi, 12% on W and 12% on O."]}, "run_times": {"this_property": ["r²SCAN+rVV10 single point (19 atoms, 4×4×4 k-mesh): 15 s on 4 vCPUs (AMD EPYC).", "r²SCAN+rVV10 single point, 91 runs: from 10 s (19 atoms, 4×4×4 k-mesh) to 38 s (38 atoms, 32 k-points) on 16 vCPUs (AMD EPYC), summing to 39 min.", "r²SCAN DFPT permittivity and Born charges with their ground state (19 atoms, 4×4×4 k-mesh, further k-points of its own for the field's response): 32 s on 16 vCPUs (AMD EPYC).", "phonopy, phonon spectrum and thermal properties from given force constants (19 atoms): 4 s on 4 vCPUs (AMD EPYC).", "phonopy, phonon density of states from given force constants (19 atoms): 3 s on 4 vCPUs (AMD EPYC).", "phonopy, phonon dispersion from given force constants (19 atoms): 2 s on 4 vCPUs (Intel Xeon).", "Together these used 11 vCPU-hours."]}}